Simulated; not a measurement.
{"formula": "Ni2Au2In", "space_group": "Imma", "property": "optical response and colour of a metal", "method": {"name": "r²SCAN", "program": "dft", "known_error": "In our tests on 21 metals, its reflectance near 633 nm missed the measured one by 4 percentage points in the median, but by 19 to 28 in copper, TiN and AuAl₂, and in an earlier test by 38 in VN."}, "notes": ["The spectrum is that of independent particles, without local fields or spin–orbit coupling. The free electrons' damping isn't calculated, but taken as 0.1 eV. The transitions between bands are smeared by 0.1 eV, and their lifetimes, which would smooth peaks and dips, are left out.", "A reflectance is a flat surface's at normal incidence, and the colour is that of its mirror reflection in daylight. They and ε are means over polarisations. The film is free-standing and has that mean ε, and the sunlight is AM1.5G. The sphere is far smaller than the wavelength, and a value for a range is a mean over photon energy.", "r²SCAN puts the filled d bands of Au too high, so any transitions from them begin too low, in a true metal by some tenths of an eV.", "The lowest plasmon is taken as the first energy at which ε₁ rises through zero with an ε₂ under 2, or under 5 if that zero is sharp."], "structure": {"cell": {"a": 4.402, "b": 5.656, "c": 12.606}, "sites": [["Ni", "8h", 0, 0.0081, 0.181], ["Au", "4e", 0, 0.25, 0.6469], ["Au", "4e", 0, 0.25, 0.9967], ["In", "4e", 0, 0.25, 0.3642]], "relaxed_in": "r²SCAN", "starting_structure": "a calculated one from the Alexandria database"}, "values": {"unscreened_plasma_energy_of_free_electrons_eV": 4.94, "least_unscreened_plasma_energy_over_polarisations_eV": 4.44, "polarisation_of_plasmon_and_onset": "along a", "lowest_plasmon_eV": null, "interband_onset_eV": null, "reflectance_percent": {"450 nm": 51, "550 nm": 53, "633 nm": 56, "650 nm": 57}, "permittivity_at_633_nm": {"ε1": -4.0, "ε2": 17}, "interband_ε2": {"0.5 eV": 58, "0.75 eV": 37, "1 eV": 36, "1.25 eV": 25, "1.5 eV": 20, "2 eV": 16, "3 eV": 12, "5 eV": 6.0}, "plasmonic_quality_−ε1/ε2_at_633_nm": 0.24, "colour_CIELAB": {"L*": 78, "a*": 1, "b*": 2, "C*": 3}, "sunlight_absorbed_by_an_opaque_piece_percent": 37, "daylight_through_a_10_nm_film_percent": 28, "width_of_hyperbolic_range_eV": 0.0, "absorption_of_a_small_sphere_in_water_um2_per_um3": {"400 to 700 nm": 18, "700 to 1350 nm": 5.6}, "mean_interband_ε2_from_800_to_2500_nm": 33}, "ground_state": {"method": "r²SCAN", "program": "dft", "energy_above_hull_meV_per_atom": 61, "magnetic_order": "none"}, "notes_on_the_results": {"notes": ["The free electrons' plasma energy is 4.94 eV (5.4 along a, 4.4 along b and 5.0 along c). The plasmon is given for light polarised along a, where the crystal conducts best. That polarisation's ε₁ first rises through zero at 9.37 eV, but with an ε₂ of 2.4 that is too damped to count as a plasmon. With such a loss a zero counts only if its width is under a fifth of its energy, and this one's width is 7.68 eV. That polarisation has no plasmon up to 24 eV.", "For light polarised along a, the ε₂ of the transitions between bands is already over 1 at 0.3 eV, the lowest energy that is looked at, so no onset is given.", "At 633 nm, depending on the polarisation, it reflects 53% along a, 57% along b and 59% along c, a contrast of 6 points.", "The absorption of a small sphere of it in water has no strong, clear peak between 0.5 and 5 eV, but rises to 79 μm² per μm³ by 5 eV. The sphere's plasmon needs ε₁ near −3.5 and a small ε₂.", "From 2.97 eV to 3.19 eV, ε₁ is negative for one polarisation and positive for another. But to count as hyperbolic it has to be larger in size than ε₂ in both, and no such range is 0.05 eV wide. Within that stretch it comes nearest at 3.08 eV, where ε is −3.5 + 11i along a, 1.1 + 13i along b and −2.3 + 12i along c."]}, "run_times": {"this_property": ["r²SCAN single point with independent-particle optics (10 atoms, 432 k-points, 158 bands, k·p interpolation between the k-points): 3.2 min on 4 vCPUs (AMD EPYC)."]}}